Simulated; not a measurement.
{"formula": "Co2Te3", "space_group": "R-3c", "property": "orbital make-up of the electronic states", "method": {"name": "r²SCAN, with Löwdin's projections of the states", "program": "our DFT code", "known_error": "In our tests on 61 crystals, our DFT code and VASP agreed within 0.05 eV on a centre and 1 point on a share nine times in ten, but another choice of orbitals often changes a share by 10 to 60% of itself, and typically moves a centre by 0.1 eV, or by 0.3 for an early metal's d and 0.7 for a metal's p."}, "notes": ["Our DFT code projects the states on free atoms' orbitals, made orthogonal by Löwdin's method, and our own script averages over energy, so counts and shares are approximate.", "A shell's centre is the mean energy of the middle 80% of its filled states, over all its element's atoms, and its marks are the means around their 10% and 90% points. Its count includes its share of the bonds, so a formally empty shell has one too.", "Energies are from the Fermi level, and states are counted down to −12 eV, or −17 for Te 5s and Te 5p. A shell may have gaps between its marks, so its centre is a mean and needn't be a level. Weight in a distant band can pull a mark far out, and the centre too.", "Densities of states are of both spins, and are converged to about 5%, except beside narrow peaks and in dips. Those at the Fermi level are averaged over about 0.1 eV, so beside a steep edge they take in its tail.", "The rest of the states lies in shells that aren't named, such as most elements' outer s, or in no orbital, as between the atoms. Most metals' empty p shells aren't projected on, so their neighbours' counts and shares take in part of that weight.", "These states are calculated without spin–orbit coupling, which would split Te 5p.", "The remaining notes are on the crystal's structure and ground state.", "r²SCAN can give a metal moments that are too large, or that the real one lacks, and can choose the wrong order.", "r²SCAN puts the magnetic metals Cr, Fe and Co too low in energy beside many of their compounds, so this crystal's energy above the hull may be too high."], "caution": "The crystal's structure or ground state is in some doubt; see the notes after the results.", "structure": {"cell": {"a": 6.751, "c": 15.927}, "sites": [["Co", "12c", 0, 0, 0.162], ["Te", "18e", 0.3247, 0, 0.25]], "relaxed_in": "r²SCAN", "starting_structure": "a calculated one from the Alexandria database"}, "values": {"filled_shells": {"Co 3d": {"electrons_per_atom": 7.9, "centre_eV": -2.07, "lower_mark_eV": -4.1, "upper_mark_eV": -0.8}, "Te 5s": {"electrons_per_atom": 1.9, "centre_eV": -11.99, "lower_mark_eV": -13.3, "upper_mark_eV": -7.9}, "Te 5p": {"electrons_per_atom": 4.2, "centre_eV": -3.84, "lower_mark_eV": -6.3, "upper_mark_eV": -1.1}}, "states_at_the_fermi_level_per_eV_per_atom": 0.29, "mean_states_per_eV_per_atom_in_ranges_from_the_fermi_level": {"−1.5 to 0 eV": 1.02, "−0.3 to 0 eV": 0.31, "0 to 0.3 eV": 0.57, "0 to 1.5 eV": 0.63}, "shares_at_the_fermi_level_percent": {"Co 3d": 50, "Te 5p": 44, "Te 5s": 3, "the rest": 4}, "states_at_the_fermi_level_per_eV_per_atom_of_its_element": {"Co 3d": 0.36, "Te 5s": 0.016, "Te 5p": 0.21}}, "ground_state": {"method": "r²SCAN", "program": "our DFT code", "energy_above_hull_meV_per_atom": 73, "magnetic_order": "ferromagnetic", "kind_of_order_is_decided_in_this_method": false}, "notes_on_the_results": {"notes": ["Within 1.5 eV of the Fermi level the density of states, per eV and atom and averaged over about 0.1 eV, is highest (1.75) at −1.45 eV. Within 1.5 eV of the Fermi level it is lowest (0.28) at −0.05 eV.", "The remaining notes are on the crystal's structure and ground state.", "The magnetic order is undecided, since the lowest states are too close to rank with confidence."]}, "run_times": {"this_property": ["Our DFT code, r²SCAN single point with density of states (10 atoms, 7×7×7 k-mesh, 12×12×12 k-mesh for the density of states, spin-polarised): 50 s on 16 vCPUs (AMD EPYC)."]}}